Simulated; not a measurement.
{"formula": "C8H10Cd2N4O10S", "space_group": "P-1", "property": "band gap", "method": {"name": "HSE06, without phonons or spin–orbit coupling, but for the values that name the coupling", "program": "dft", "known_error": "In our tests on crystals other than halides to which it gave 4 to 6 eV, HSE06 missed 14 measured band gaps by 0.4 eV on average, nearly always too narrow, and 28 edges of absorption by as much, either way."}, "notes": ["Coordinates of k are in the reciprocal axes of the conventional cell."], "values": {"band_gap_eV": 5.19, "gap_type": "indirect", "valence_top_at": "zone-boundary point k = (0.5, 0.5, 0.5)", "conduction_bottom_at": "Γ", "least_direct_gap_eV": 5.23, "least_direct_gap_at": "zone-boundary point k = (0, 0.5, 0)", "band_gap_with_spin_orbit_eV": 5.19}, "structure": {"cell": {"a": 6.296, "b": 7.497, "c": 17.023, "alpha": 86.6, "beta": 89.14, "gamma": 66.17}, "sites": [["Cd", "2i", 0.1579, -0.0282, 0.1913], ["Cd", "2i", 0.3118, 0.1079, 0.6773], ["C", "2i", 0.0857, 0.787, 0.4436], ["C", "2i", 0.1164, 0.2157, 0.0161], ["C", "2i", 0.1896, 0.2396, 0.4862], ["C", "2i", 0.1833, 0.6968, 0.5147], ["C", "2i", 0.1928, 0.8353, 0.3726], ["C", "2i", 0.3916, 0.9606, 0.8563], ["C", "2i", 0.435, 0.1388, 0.0813], ["C", "2i", 0.4461, 0.2512, 0.016], ["O", "2i", 0.0426, 0.458, 0.8347], ["O", "2i", 0.0636, 0.8906, 0.3109], ["O", "2i", 0.1026, 0.2536, 0.2552], ["O", "2i", 0.1059, 0.4362, 0.6936], ["O", "2i", 0.1989, 0.9509, 0.8617], ["O", "2i", 0.3041, 0.6621, 0.1468], ["O", "2i", 0.3103, 0.5787, 0.7726], ["O", "2i", 0.398, 0.8181, 0.3768], ["O", "2i", 0.4523, 0.0537, 0.8009], ["O", "2i", 0.5022, 0.7702, 0.6725], ["N", "2i", 0.0069, 0.6813, 0.5578], ["N", "2i", 0.1474, 0.1746, 0.5556], ["N", "2i", 0.2271, 0.1192, 0.0803], ["N", "2i", 0.2436, 0.2983, 0.9758], ["H", "2i", 0.0272, 0.605, 0.6115], ["H", "2i", 0.0505, 0.7728, 1.0039], ["H", "2i", 0.1904, 0.6041, 0.1569], ["H", "2i", 0.195, 0.3729, 0.9217], ["H", "2i", 0.3556, 0.2312, 0.4652], ["H", "2i", 0.3578, 0.6432, 0.5377], ["H", "2i", 0.3508, 0.2562, 0.3], ["H", "2i", 0.4481, 0.575, 0.1744], ["H", "2i", 0.4221, 0.7028, 0.0061], ["H", "2i", 0.4248, 0.7023, 0.7054], ["S", "2i", 0.0921, 0.5533, 0.7627]], "relaxed_in": "r²SCAN+rVV10", "starting_structure": "a measured one from the Crystallography Open Database"}, "ground_state": {"method": "r²SCAN+rVV10", "program": "dft", "energy_above_hull_meV_per_atom": 131, "band_gap_eV": 4.3, "magnetic_order": "none"}, "notes_on_the_results": {"notes": ["Spin–orbit coupling doesn't change the gap in r²SCAN on this structure, and so is taken not to change HSE06's."]}, "run_times": {"this_property": ["HSE06 single point with band energies (70 atoms, 9 k-points, bands at 7 k-points): 38 s on 32 vCPUs (AMD EPYC).", "r²SCAN single point, 2 runs (70 atoms): 10 s (16 k-points) and 27 s (60 k-points) on 16 vCPUs (AMD EPYC).", "r²SCAN single point with band energies, 2 runs (70 atoms, 16 k-points): 27 s (bands at 38 k-points) and 59 s (bands at 68 k-points) on 16 vCPUs (AMD EPYC).", "r²SCAN+SOC single point with band energies (70 atoms, 16 k-points, with a search for the band edges over many further k-points): 45 s on 16 vCPUs (AMD EPYC).", "Together these used 65 vCPU-minutes.", "Of these, the runs added for a study of the band edges with spin–orbit coupling (methods run: r²SCAN, r²SCAN+SOC) used 45 vCPU-minutes.", "A calculation may also rest on runs that weren't added for it."]}}